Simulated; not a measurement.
{"formula": "LaNiSi", "space_group": "P6_3/mmc", "property": "Bader charges", "method": {"name": "r²SCAN, with Bader's analysis of the density", "program": "our DFT code", "known_error": "In our tests on over 100 crystals, our DFT code's and VASP's mean charges of an element differed by 0.01 e in the median, and by about 0.3 e at most, in perchlorates, where our DFT code's match a calculation with all the electrons."}, "notes": ["A Bader charge is not an oxidation state: in a salt it's usually smaller, and in an alloy it also counts how the atoms share the space.", "Our own script averages the atoms' charges, and gives any maximum of the density on a bond between two like atoms of a non-metal or metalloid to those atoms.", "Electrons between the atoms, as in an electride, count as an atom's unless the density has a maximum there."], "caution": "The crystal's structure or ground state is in some doubt; see the notes after the results.", "values": {"mean_charges_e": {"La": 1.49, "Ni": -0.79, "Si": -0.71}, "mean_basin_volumes_Å3": {"La": 22.2, "Ni": 18.1, "Si": 21.4}}, "structure": {"cell": {"a": 4.033, "c": 8.767}, "sites": [["La", "2a", 0, 0, 0], ["Ni", "2c", "1/3", "2/3", 0.25], ["Si", "2d", "1/3", "2/3", 0.75]], "relaxed_in": "r²SCAN", "starting_structure": "a calculated one from the Alexandria database"}, "ground_state": {"method": "r²SCAN", "program": "our DFT code", "energy_above_hull_meV_per_atom": 33, "magnetic_order": "none"}, "notes_on_the_results": {"notes": ["The remaining notes are on the crystal's structure and ground state.", "The crystal lies 33 meV per atom above another structure of this formula, one from Alexandria in space group P2_13.", "Another structure of this formula, one from the Materials Project in space group I4_1md, lies 7 meV per atom below the crystal."]}, "run_times": {"this_property": ["Our DFT code, r²SCAN single point with Bader charges (6 atoms, 864 k-points): 29 s on 4 vCPUs (Intel Xeon)."]}}